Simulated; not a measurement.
{"formula": "Ca2MnGaSe5", "space_group": "Cmc2_1", "property": "relaxed structure and formation energy", "method": {"name": "r²SCAN", "program": "dft", "known_error": "On magnetic metals in our tests, it missed measured formation enthalpies by 0.08 eV per atom and volumes by 2% on average. Its competing phases and elements may have used any of our builds. Put on one zero, their energies agreed within 0.13 meV per atom in nine of ten, but about one magnetic run in fifty ended in another state."}, "notes": ["A learned potential took the relaxation's first steps, and DFT finished it. No distortion of lower symmetry was looked for, except any that an order of spins or orbitals brings, so the crystal may be unstable against one.", "The hull is built from a list of measured and predicted phases of these elements, in the same method. Most of those were relaxed by a learned potential and then loosely by DFT, which in a few left the potential's cell as it was.", "In our tests the cohesive energies of 22 transition metals missed by 0.4 eV per atom on average, and a compound carries its elements' errors in proportion.", "The states at the Fermi level are averaged over about 0.1 eV.", "A label such as Ca1 counts that element's sites, in the structure's order.", "Our list of phases has no other structure of this formula, so none was compared.", "Without a U, r²SCAN can turn an insulating sulfide or selenide with moments into a metal, as r²SCAN did GaV₄S₈ in our tests, though most such metals had no gap in HSE06 either.", "r²SCAN can give a metal moments that are too large, or that the real one lacks, and can choose the wrong order."], "caution": "Some of these results are doubtful; see the notes after them.", "values": {"formation_energy_eV_per_atom": -1.377, "energy_above_hull_meV_per_atom": 75, "cohesive_energy_eV_per_atom": 3.92, "band_gap_eV": 0.0, "states_at_fermi_level_per_eV_per_atom": 0.19, "unenhanced_sommerfeld_coefficient_mJ_per_K2_per_mol_of_atoms": 0.46, "density_g_per_cm3": 4.6, "volume_Å3_per_atom": 24.03, "magnetic_order": "ferromagnetic", "kind_of_order_is_decided_in_this_method": false, "net_moment_μB_per_formula_unit": 4.0, "dimensions_of_bonding": 3, "is_polar": true, "nearest_neighbours_Å": {"Ga–Se": 2.36, "Mn–Se": 2.59, "Ca–Se": 2.86}, "neighbours": {"Ca1": "6 Se at 2.86 to 3.04 Å [CaSe₆ octahedron, angles 73 to 118°]", "Ca2": "8 Se at 2.98 to 3.43 Å", "Mn": "6 Se (5 at 2.59 to 2.61 and 1 at 2.99 Å) [MnSe₆ octahedron, uneven bonds, angles 83 to 98°]", "Ga": "4 Se (1 at 2.36, 1 at 2.42 and 2 at 2.43 Å) [GaSe₄ tetrahedron, angles 101 to 118°]", "Se1": "2 Ga at 2.43 Å (106° apart), 1 Mn at 2.99 Å and 2 Ca at 3.04 and 3.43 Å", "Se2": "2 Mn at 2.61 Å (96° apart) and 3 Ca (1 at 3.03 and 2 at 3.14 Å)", "Se3": "1 Ga at 2.42 Å, 2 Mn at 2.59 Å and 1 Ca at 3.23 Å", "Se4": "1 Mn at 2.60 Å and 4 Ca (2 at 2.86 and 2 at 2.98 Å)", "Se5": "1 Ga at 2.36 Å and 4 Ca (2 at 2.99 and 2 at 3.09 Å)"}, "shortest_distances_of_other_pairs_Å": {"Mn–Ga": 3.6, "Ca–Mn": 3.79, "Ca–Ca": 3.89, "Mn–Mn": 3.89, "Ga–Ga": 3.89}, "lowest_mixture_of_other_formulas": [{"formula": "CaSe", "space_group": "Fm-3m", "share_of_atoms": 0.444, "formation_energy_eV_per_atom": -2.324, "structure_is_from": "the Materials Project"}, {"formula": "MnGa2Se4", "space_group": "I-4", "share_of_atoms": 0.389, "formation_energy_eV_per_atom": -0.787, "structure_is_from": "the Materials Project"}, {"formula": "MnSe2", "space_group": "P-3m1", "share_of_atoms": 0.167, "formation_energy_eV_per_atom": -0.675, "structure_is_by_analogy": true}], "energy_above_that_mixture_meV_per_atom": 75}, "structure": {"cell": {"a": 3.887, "b": 17.737, "c": 12.546}, "sites": [["Ca", "4a", 0, 0.0999, 0], ["Ca", "4a", 0, 0.1255, 0.34], ["Mn", "4a", 0, 0.2257, 0.6067], ["Ga", "4a", 0, 0.4284, 0.2099], ["Se", "4a", 0, 0.0574, 0.5956], ["Se", "4a", 0, 0.2693, 0.9682], ["Se", "4a", 0, 0.2935, 0.2405], ["Se", "4a", 0, 0.3671, 0.6604], ["Se", "4a", 0, 0.4921, 0.3746]], "relaxed_in": "r²SCAN", "before_relaxation": {"source": "a calculated one from the Alexandria database", "space_group": "Cmc2_1", "cell": {"a": 3.894, "b": 18.038, "c": 12.495}, "sites": [["Ca", "4a", 0, 0.1, 0], ["Ca", "4a", 0, 0.1229, 0.3431], ["Mn", "4a", 0, 0.2298, 0.6039], ["Ga", "4a", 0, 0.4265, 0.2045], ["Se", "4a", 0, 0.0567, 0.588], ["Se", "4a", 0, 0.2673, 0.9662], ["Se", "4a", 0, 0.2921, 0.2353], ["Se", "4a", 0, 0.3672, 0.6623], ["Se", "4a", 0, 0.49, 0.3722]]}}, "notes_on_the_results": {"notes": ["Through its 6 Se, Ca1 shares a face with 1 Ca, edges with 3 Ca and 2 Mn, and corners with 6 Ca (Ca–Se–Ca 131 to 165°), 1 Mn and 4 Ga. Through its 8 Se, Ca2 shares faces with 3 Ca and 1 Mn, edges with 1 Ca and 2 Mn, and corners with 6 Ca, 2 Mn and 5 Ga. Through its 6 Se, Mn shares a face with 1 Ca, edges with 4 Ca, 2 Mn and 2 Ga, and corners with 3 Ca. Through its 4 Se, Ga shares edges with 2 Mn, and corners with 9 Ca and 2 Ga (Ga–Se–Ga 106°).", "The formation energy is relative to fcc Ca, antiferromagnetic δ-Mn (lower in r²SCAN than its usual form), α-Ga and trigonal Se.", "The MnSe₂ in the mixture lies 46 meV per atom below a measured form, which is in space group Pa-3 (COD 1010097).", "The magnetic order is undecided, since the lowest states are too close to rank with confidence.", "It has no gap, as the valence and conduction bands overlap, by at least 0.53 eV."]}, "run_times": {"relaxation_and_ground_state": ["The learned potential PET-OMat, first guess at the structure, which DFT may not use (18 atoms): 8 s on 4 vCPUs (AMD EPYC).", "r²SCAN single point (18 atoms, 24 k-points, spin-polarised): 32 s on 4 vCPUs (AMD EPYC).", "r²SCAN single point, 15 runs (spin-polarised): from 23 s (18 atoms, 120 k-points, light settings) to 5.1 min (72 atoms, 60 k-points) on 16 vCPUs (AMD EPYC), summing to 18 min.", "r²SCAN relaxation, 4 runs (spin-polarised, 8 steps): from 66 s (18 atoms, 80 k-points) to 2.6 min (36 atoms, 60 k-points) on 16 vCPUs (AMD EPYC), summing to 7.3 min.", "r²SCAN single point with band energies, 3 runs (18 atoms, 240 k-points, spin-polarised): from 56 s (bands at 12 k-points) to 1.8 min (bands at 122 k-points) on 16 vCPUs (AMD EPYC), summing to 4.1 min.", "Together these used 7.8 vCPU-hours."]}}